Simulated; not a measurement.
{"series": "GaN with 4 Ca on cation sites and 4 X on cation sites, in a cell of 48 formula units, as a film at -2% strain", "what_changes": "the element X", "about": "These values are gathered from the members' own records, and the series may have further members that aren't given here. A pair of members is compared in the methods that have both. The methods disagree on it if two put it in opposite orders, each by more than any stated margin, and it's otherwise too close to tell if one is within that margin. Signs are counted likewise. A percentage is null where the mean size is within the margin. Agreement between methods doesn't show that they're right.", "quantities": [{"quantity": "the wurtzite phase's gap, in eV", "methods_and_checks": ["DFT, from structures that the learned potential PET-MAD proposed. Each semilocal functional has its own relaxations, and any other method is a single point on those of r²SCAN+rVV10. A film is a bulk cell, strained from its own composition's stress-free wurtzite phase. The gap counts a defect's level. The nearest checks against measurements follow. The HSE06 gap, against AlScN, AlBN, AlYN and ZnMgO films: 12% off on 13 values (mark 10%); the changes are 39% off; 7 of 8 go the right way. This missed our marks."], "members": [{"member": "Ti", "r²SCAN+rVV10": 2.01, "r²SCAN": 2.01, "PBEsol": 1.72, "LDA": 1.69, "HSE06": 2.94}, {"member": "Zr", "r²SCAN+rVV10": 2.16, "r²SCAN": 2.16, "PBEsol": 1.71, "LDA": 1.9, "HSE06": 3.04}, {"member": "Hf", "r²SCAN+rVV10": 2.15, "r²SCAN": 2.15, "PBEsol": 1.7, "LDA": 1.9, "HSE06": 3.03}, {"member": "Si", "r²SCAN+rVV10": 2.11, "r²SCAN": 2.11, "PBEsol": 1.65, "LDA": 1.87, "HSE06": 3.04}], "agreement": {"margin": 0.03, "all methods": {"on_each_member's_sign": {"agree": 4, "disagree": 0}, "on_each_pair's_order": {"agree": 0, "disagree": 1, "too_close_to_tell": 5}}, "r²SCAN against r²SCAN+rVV10": {"on_each_member's_sign": {"agree": 4, "disagree": 0}, "on_each_pair's_order": {"agree": 5, "disagree": 0, "too_close_to_tell": 1}, "mean_difference": 0.0, "mean_absolute_difference_as_percent_of_the_mean_size": 0.0, "mean_absolute_difference_in_changes_between_members_as_percent_of_their_mean_size": 0.0}, "PBEsol against r²SCAN+rVV10": {"on_each_member's_sign": {"agree": 4, "disagree": 0}, "on_each_pair's_order": {"agree": 2, "disagree": 1, "too_close_to_tell": 3}, "mean_difference": -0.412, "mean_absolute_difference_as_percent_of_the_mean_size": 19.6, "mean_absolute_difference_in_changes_between_members_as_percent_of_their_mean_size": 104.1}, "LDA against r²SCAN+rVV10": {"on_each_member's_sign": {"agree": 4, "disagree": 0}, "on_each_pair's_order": {"agree": 3, "disagree": 0, "too_close_to_tell": 3}, "mean_difference": -0.267, "mean_absolute_difference_as_percent_of_the_mean_size": 12.7, "mean_absolute_difference_in_changes_between_members_as_percent_of_their_mean_size": 51.0}, "HSE06 against r²SCAN+rVV10": {"on_each_member's_sign": {"agree": 4, "disagree": 0}, "on_each_pair's_order": {"agree": 3, "disagree": 0, "too_close_to_tell": 3}, "mean_difference": 0.905, "mean_absolute_difference_as_percent_of_the_mean_size": 42.9, "mean_absolute_difference_in_changes_between_members_as_percent_of_their_mean_size": 40.8}}}, {"quantity": "the barrier to uniform reversal by the layered hexagonal structure, in meV per formula unit", "methods_and_checks": ["DFT, from structures that the learned potential PET-MAD proposed. Each semilocal functional has its own relaxations, and any other method is a single point on those of r²SCAN+rVV10. A film is a bulk cell, strained from its own composition's stress-free wurtzite phase. A barrier is its top over the starting state, so it leaves out the larger climb from any lower structure on the way. Barriers have no measured values. The nearest checks against measurements follow, for r²SCAN+rVV10. The steepest slope of a uniform reversal's energy against its polarisation, in stress-free cells, against alloy films' coercive fields: 4.0 times as large on 9 values (mark 50%). This missed our marks. In clamped AlScN it's 6 times. Films switch by nuclei and moving walls. That slope's relative changes, against those of coercive fields: the changes are 39% off; 12 of 14 go the right way. This met our marks."], "members": [{"member": "Ti", "r²SCAN+rVV10": 567.9, "r²SCAN": 555.3, "PBEsol": 534.0, "LDA": 560.9, "HSE06": 567.5}, {"member": "Zr", "r²SCAN+rVV10": 532.1, "r²SCAN": 514.8, "PBEsol": 502.0, "LDA": 528.3, "HSE06": 524.3}, {"member": "Hf", "r²SCAN+rVV10": 545.0, "r²SCAN": 531.4, "PBEsol": 514.9, "LDA": 540.5, "HSE06": 542.7}, {"member": "Si", "r²SCAN+rVV10": 633.1, "r²SCAN": 616.1, "PBEsol": 595.8, "LDA": 626.0, "HSE06": 629.5}], "agreement": {"margin": 2.0, "all methods": {"on_each_member's_sign": {"agree": 4, "disagree": 0}, "on_each_pair's_order": {"agree": 6, "disagree": 0}}, "r²SCAN against r²SCAN+rVV10": {"on_each_member's_sign": {"agree": 4, "disagree": 0}, "on_each_pair's_order": {"agree": 6, "disagree": 0}, "mean_difference": -15.1, "mean_absolute_difference_as_percent_of_the_mean_size": 2.7, "mean_absolute_difference_in_changes_between_members_as_percent_of_their_mean_size": 5.4}, "PBEsol against r²SCAN+rVV10": {"on_each_member's_sign": {"agree": 4, "disagree": 0}, "on_each_pair's_order": {"agree": 6, "disagree": 0}, "mean_difference": -32.9, "mean_absolute_difference_as_percent_of_the_mean_size": 5.8, "mean_absolute_difference_in_changes_between_members_as_percent_of_their_mean_size": 7.8}, "LDA against r²SCAN+rVV10": {"on_each_member's_sign": {"agree": 4, "disagree": 0}, "on_each_pair's_order": {"agree": 6, "disagree": 0}, "mean_difference": -5.6, "mean_absolute_difference_as_percent_of_the_mean_size": 1.0, "mean_absolute_difference_in_changes_between_members_as_percent_of_their_mean_size": 3.8}, "HSE06 against r²SCAN+rVV10": {"on_each_member's_sign": {"agree": 4, "disagree": 0}, "on_each_pair's_order": {"agree": 6, "disagree": 0}, "mean_difference": -3.53, "mean_absolute_difference_as_percent_of_the_mean_size": 0.6, "mean_absolute_difference_in_changes_between_members_as_percent_of_their_mean_size": 7.2}}}, {"quantity": "the barrier on the lowest free path found, in meV per formula unit", "methods_and_checks": ["DFT, from structures that the learned potential PET-MAD proposed. Each semilocal functional has its own relaxations, and any other method is a single point on those of r²SCAN+rVV10. A film is a bulk cell, strained from its own composition's stress-free wurtzite phase. A barrier is its top over the starting state, so it leaves out the larger climb from any lower structure on the way. On a free path the rows of atoms needn't reverse in step, so its barrier depends on the cell's size. The main method is r²SCAN+rVV10. The other methods have only the saddle that is highest in the main one. Barriers have no measured values. The nearest checks against measurements follow, for r²SCAN+rVV10. The steepest slope of a uniform reversal's energy against its polarisation, in stress-free cells, against alloy films' coercive fields: 4.0 times as large on 9 values (mark 50%). This missed our marks. In clamped AlScN it's 6 times. Films switch by nuclei and moving walls. That slope's relative changes, against those of coercive fields: the changes are 39% off; 12 of 14 go the right way. This met our marks."], "members": [{"member": "Ti", "r²SCAN+rVV10": 102.3, "r²SCAN": 97.0, "PBEsol": 95.0, "LDA": 101.4, "HSE06": 94.9}, {"member": "Zr", "r²SCAN+rVV10": 102.8, "r²SCAN": 97.3, "PBEsol": 96.0, "LDA": 102.2, "HSE06": 95.0}, {"member": "Hf", "r²SCAN+rVV10": 110.2, "r²SCAN": 103.8, "PBEsol": 102.5, "LDA": 109.4, "HSE06": 102.0}, {"member": "Si", "r²SCAN+rVV10": 107.3, "r²SCAN": 100.2, "PBEsol": 100.0, "LDA": 107.9, "HSE06": 96.0}], "agreement": {"margin": 2.0, "all methods": {"on_each_member's_sign": {"agree": 4, "disagree": 0}, "on_each_pair's_order": {"agree": 2, "disagree": 0, "too_close_to_tell": 4}}, "r²SCAN against r²SCAN+rVV10": {"on_each_member's_sign": {"agree": 4, "disagree": 0}, "on_each_pair's_order": {"agree": 5, "disagree": 0, "too_close_to_tell": 1}, "mean_difference": -6.07, "mean_absolute_difference_as_percent_of_the_mean_size": 5.8, "mean_absolute_difference_in_changes_between_members_as_percent_of_their_mean_size": 22.3}, "PBEsol against r²SCAN+rVV10": {"on_each_member's_sign": {"agree": 4, "disagree": 0}, "on_each_pair's_order": {"agree": 5, "disagree": 0, "too_close_to_tell": 1}, "mean_difference": -7.27, "mean_absolute_difference_as_percent_of_the_mean_size": 6.9, "mean_absolute_difference_in_changes_between_members_as_percent_of_their_mean_size": 9.6}, "LDA against r²SCAN+rVV10": {"on_each_member's_sign": {"agree": 4, "disagree": 0}, "on_each_pair's_order": {"agree": 4, "disagree": 0, "too_close_to_tell": 2}, "mean_difference": -0.425, "mean_absolute_difference_as_percent_of_the_mean_size": 0.7, "mean_absolute_difference_in_changes_between_members_as_percent_of_their_mean_size": 16.7}, "HSE06 against r²SCAN+rVV10": {"on_each_member's_sign": {"agree": 4, "disagree": 0}, "on_each_pair's_order": {"agree": 3, "disagree": 0, "too_close_to_tell": 3}, "mean_difference": -8.67, "mean_absolute_difference_as_percent_of_the_mean_size": 8.2, "mean_absolute_difference_in_changes_between_members_as_percent_of_their_mean_size": 42.9}}}, {"quantity": "the polarisation that reverses by the layered hexagonal structure, in μC/cm²", "methods_and_checks": ["DFT, from structures that the learned potential PET-MAD proposed. Each semilocal functional has its own relaxations, and any other method is a single point on those of r²SCAN+rVV10. A film is a bulk cell, strained from its own composition's stress-free wurtzite phase. The nearest checks against measurements follow, for r²SCAN+rVV10. The polarisation, against the remanent one of AlScN, AlBN, AlYN, AlGdN, GaScN and ZnMgO films: 7% off on 15 values (mark 10%); the changes are 37% off; 6 of 6 go the right way. This met our marks."], "members": [{"member": "Ti", "r²SCAN+rVV10": 136.1, "r²SCAN": 135.4, "PBEsol": 135.8, "LDA": 138.6}, {"member": "Zr", "r²SCAN+rVV10": 132.2, "r²SCAN": 131.4, "PBEsol": 131.9, "LDA": 134.7}, {"member": "Hf", "r²SCAN+rVV10": 132.5, "r²SCAN": 131.8, "PBEsol": 132.2, "LDA": 135.0}, {"member": "Si", "r²SCAN+rVV10": 140.7, "r²SCAN": 139.8, "PBEsol": 140.2, "LDA": 143.2}], "agreement": {"margin": 0.3, "all methods": {"on_each_member's_sign": {"agree": 4, "disagree": 0}, "on_each_pair's_order": {"agree": 5, "disagree": 0, "too_close_to_tell": 1}}, "r²SCAN against r²SCAN+rVV10": {"on_each_member's_sign": {"agree": 4, "disagree": 0}, "on_each_pair's_order": {"agree": 5, "disagree": 0, "too_close_to_tell": 1}, "mean_difference": -0.775, "mean_absolute_difference_as_percent_of_the_mean_size": 0.6, "mean_absolute_difference_in_changes_between_members_as_percent_of_their_mean_size": 2.4}, "PBEsol against r²SCAN+rVV10": {"on_each_member's_sign": {"agree": 4, "disagree": 0}, "on_each_pair's_order": {"agree": 5, "disagree": 0, "too_close_to_tell": 1}, "mean_difference": -0.35, "mean_absolute_difference_as_percent_of_the_mean_size": 0.3, "mean_absolute_difference_in_changes_between_members_as_percent_of_their_mean_size": 2.1}, "LDA against r²SCAN+rVV10": {"on_each_member's_sign": {"agree": 4, "disagree": 0}, "on_each_pair's_order": {"agree": 5, "disagree": 0, "too_close_to_tell": 1}, "mean_difference": 2.5, "mean_absolute_difference_as_percent_of_the_mean_size": 1.8, "mean_absolute_difference_in_changes_between_members_as_percent_of_their_mean_size": 0.0}}}]}